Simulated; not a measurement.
{"material": "amorphous Ge₄₀Si₈Se₅₂", "family": "selector and phase-change alloys", "design": {"base": "Se", "second": "Si", "second_percent": 8, "third": "Ge", "third_percent": 40, "fourth": null, "fourth_percent": 0}, "nominal_atomic_percent": {"Ge": 40.0, "Se": 52.0, "Si": 8.0}, "method": "One cell of this glass, which learned potentials quenched from the melt and DFT then relaxed. One cell's values scatter about the glass's. The melts were cooled under a load, which was chosen to bring six trial glasses near their measured densities. So fast a quench leaves more disorder than a real glass has, and the composition may really crystallise or unmix. VASP then calculated the cells in r²SCAN+rVV10 at one k-point, without spin. A cell counts as relaxed if no force is over 0.15 eV/Å. A learned potential proposes how the ions follow a strain or a field, and directions in which it slides are pinned. That can leave one cell's modulus a fifth too high. The moduli are Voigt's averages, an upper bound. Neighbours are counted within 0.4 Å of the sum of their covalent radii but not across four-membered rings, and their means are over the atoms. The mean bond length averages each kind of bond's median. The formation energy is from the elements' crystals and molecules, whose runs had their own cutoff and k-meshes, with no correction. The electrons' responses are plain r²SCAN's. The spectrum is of independent electrons on a finer mesh, with the empty bands raised by HSE06's shift. Tauc's line is fitted where α is 100,000 to 400,000 per cm. The index is at 1550 nm, from that spectrum alone. The index leaves out the defects' absorption, below the Tauc gap or under 0.25 eV in r²SCAN. A nearly gapless cell's index can be a fifth from the others'.", "check_against_measurements": {"summary": "Against measurements on chalcogenide films and glasses, this method's mean error, and its root-mean-square error in a change, were: density 3% low and 4% (32 cases, and 1 with no value); Young's modulus 14% low and 20% (32 cases); index 7% high and 11% (18 cases); dielectric constant κ 4% high and 24% (8 cases, and 2 with no value); Tauc gap 22% low and 29% (27 cases). Over amorphous materials of all sorts, they were 1% high and 2% for 50 bond lengths, and 1% high and 13% for 53 coordination numbers. Between like materials the Tauc gap did no better than predicting no change. There were too few cases to judge dielectric constant κ. No formation energy or thermal conductivity was compared.", "properties": {"density": {"bar": "met", "least_change_taken_as_resolved": "10%"}, "Young's modulus": {"bar": "missed, with an error in a change of 20%, against a bar of 13% and 44% for predicting no change", "least_change_taken_as_resolved": "22%"}, "refractive index": {"bar": "missed, with an error in a change of 11%, against a bar of 3.5% and 22% for predicting no change", "least_change_taken_as_resolved": "13%"}, "mean bond length": {"bar": "missed, with an error in a change of 2.7% among films, against a bar of 2% and 22% for predicting no change", "least_change_taken_as_resolved": "4%"}, "mean coordination number": {"bar": "missed, with an error in a change of 13% (15% among films), against a bar of 10% and 69% for predicting no change", "least_change_taken_as_resolved": "17%"}}, "failed": {"Tauc gap, between like materials": "an error in a change of 29%, against a bar of 9% and 24% for predicting no change"}}, "atoms_in_the_cell": {"Ge": 40, "Se": 52, "Si": 8}, "density_g_per_cm3": 4.571, "youngs_modulus_gpa": 30.721, "mean_coordination": 2.92, "mean_bond_length_angstrom": 2.452, "formation_energy_ev_per_atom": -0.174, "static_dielectric_constant": 17.223, "refractive_index": 3.26, "tauc_gap_ev": 0.968, "bulk_modulus_gpa": 22.331, "shear_modulus_gpa": 12.088, "electronic_dielectric_constant": 9.648, "hse06_gap_between_levels_at_gamma_ev": 1.03, "failures": [], "structure_from_the_learned_potential": {"cubic_cell_side_angstrom": 13.817, "positions_angstrom": {"Ge": [[5.579, 13.433, 2.403], [6.018, 3.54, 7.682], [5.536, 4.754, 0.584], [1.508, 7.03, 11.066], [11.077, 12.146, 1.818], [2.862, 9.723, 13.331], [9.297, 1.892, 6.06], [10.71, 12.668, 6.207], [7.374, 11.95, 1.422], [8.893, 7.443, 2.096], [1.68, 13.292, 2.665], [7.728, 12.426, 11.489], [13.562, 6.134, 9.526], [6.023, 12.318, 9.558], [6.785, 7.058, 10.415], [10.445, 11.26, 8.372], [6.181, 11.646, 5.21], [9.254, 6.094, 5.539], [10.373, 1.128, 3.573], [11.6, 0.333, 10.635], [1.128, 5.009, 7.749], [2.072, 9.054, 2.013], [9.919, 8.508, 5.186], [3.903, 10.873, 4.613], [10.847, 2.705, 0.716], [8.384, 3.525, 11.471], [0.594, 10.96, 2.611], [12.791, 4.346, 11.169], [11.408, 7.494, 8.781], [6.505, 10.97, 7.538], [8.792, 4.391, 3.754], [0.682, 8.597, 6.021], [1.0, 12.944, 11.343], [7.884, 10.892, 3.576], [0.115, 10.617, 10.447], [11.853, 1.008, 7.067], [4.538, 13.533, 13.165], [9.319, 12.952, 0.182], [1.97, 12.403, 5.072], [7.822, 5.225, 1.638]], "Se": [[8.565, 9.748, 7.787], [5.974, 10.272, 0.394], [12.394, 0.155, 2.509], [7.216, 5.903, 7.244], [9.489, 13.184, 9.803], [12.076, 8.662, 6.73], [7.417, 2.709, 4.642], [4.911, 9.153, 7.333], [10.243, 11.213, 4.067], [12.688, 5.541, 13.287], [11.031, 3.519, 3.145], [3.038, 2.595, 4.967], [10.973, 2.755, 10.632], [3.793, 11.779, 2.33], [3.392, 8.65, 4.005], [4.608, 1.368, 1.246], [2.359, 13.409, 7.19], [0.762, 7.027, 2.241], [9.378, 4.589, 13.728], [1.327, 9.924, 8.324], [3.169, 5.862, 6.751], [5.515, 3.961, 10.213], [0.58, 8.92, 12.245], [5.38, 0.628, 8.603], [9.462, 8.821, 0.239], [10.959, 7.242, 3.248], [7.406, 8.55, 3.687], [3.996, 11.28, 10.417], [10.817, 5.006, 7.14], [7.042, 0.994, 12.041], [9.171, 5.799, 10.443], [5.572, 0.072, 4.739], [0.014, 10.881, 5.061], [0.659, 2.865, 11.909], [2.023, 12.1, 13.473], [8.301, 2.685, 8.468], [6.164, 6.942, 12.887], [8.473, 13.426, 6.495], [11.597, 9.924, 10.172], [12.538, 10.383, 1.263], [3.433, 1.333, 11.701], [13.525, 1.416, 5.404], [8.896, 1.208, 1.485], [2.622, 5.865, 12.826], [1.578, 2.783, 8.517], [13.814, 5.0, 5.641], [7.771, 9.314, 10.931], [13.097, 13.651, 8.878], [1.518, 3.543, 1.625], [3.607, 7.482, 10.007], [12.569, 13.235, 12.524], [4.563, 5.87, 2.53]], "Si": [[2.33, 5.421, 2.714], [1.656, 1.67, 6.54], [3.487, 9.537, 9.052], [5.361, 1.719, 10.612], [7.396, 8.873, 13.113], [8.909, 4.877, 8.368], [2.177, 4.749, 4.979], [0.912, 4.508, 13.464]]}}, "structure_relaxed_by_dft": {"cubic_cell_side_angstrom": 13.802, "positions_angstrom": {"Ge": [[5.638, 13.454, 2.477], [5.964, 3.53, 7.523], [5.633, 4.645, 0.629], [1.474, 7.009, 11.063], [11.079, 12.074, 1.852], [2.961, 9.623, 13.225], [9.254, 1.885, 6.005], [10.72, 12.659, 6.289], [7.381, 11.898, 1.471], [8.874, 7.474, 2.185], [1.605, 13.165, 2.029], [7.546, 12.454, 11.587], [13.472, 6.108, 9.533], [5.938, 12.313, 9.551], [6.742, 7.163, 10.391], [10.427, 11.295, 8.489], [6.128, 11.613, 5.232], [9.326, 6.071, 5.52], [10.26, 1.075, 3.46], [11.521, 0.321, 10.732], [1.082, 5.025, 7.735], [2.15, 8.991, 1.925], [10.014, 8.531, 5.301], [3.786, 11.008, 4.64], [10.989, 2.661, 0.658], [8.423, 3.791, 11.773], [0.604, 10.847, 2.476], [12.724, 4.311, 11.204], [11.356, 7.444, 8.719], [6.508, 10.958, 7.56], [8.891, 4.341, 3.742], [0.827, 8.516, 5.782], [1.025, 12.988, 11.305], [7.878, 10.844, 3.651], [0.153, 10.631, 10.358], [11.773, 1.088, 7.162], [4.862, 13.727, 13.18], [9.358, 12.797, 0.136], [1.827, 12.622, 4.92], [7.898, 5.231, 1.669]], "Se": [[8.59, 9.78, 7.838], [5.926, 10.171, 0.524], [12.374, 0.129, 2.54], [7.221, 5.86, 7.176], [9.414, 13.166, 9.896], [12.156, 8.562, 6.686], [7.405, 2.683, 4.533], [5.004, 9.058, 7.379], [10.266, 11.133, 4.118], [12.751, 5.575, 13.29], [11.095, 3.431, 3.117], [2.965, 2.543, 4.997], [10.815, 2.782, 10.746], [3.821, 11.827, 2.309], [3.365, 8.726, 4.027], [4.822, 1.506, 1.326], [2.142, 13.343, 7.235], [0.796, 6.992, 2.267], [9.613, 4.761, 0.016], [1.327, 9.797, 8.217], [3.154, 5.867, 6.748], [5.293, 4.0, 9.985], [0.585, 8.93, 12.216], [5.256, 0.61, 8.553], [9.431, 8.801, 0.288], [10.97, 7.249, 3.3], [7.344, 8.5, 3.742], [3.949, 11.191, 10.412], [10.843, 4.982, 7.239], [6.957, 1.096, 11.931], [9.141, 5.831, 10.415], [5.575, 0.102, 4.807], [0.035, 10.835, 4.894], [0.607, 2.814, 11.921], [2.126, 12.044, 13.396], [8.227, 2.623, 8.406], [6.133, 6.911, 12.861], [8.47, 13.398, 6.529], [11.592, 9.91, 10.189], [12.468, 10.266, 1.223], [3.443, 1.371, 11.78], [13.395, 1.553, 5.474], [8.929, 1.236, 1.23], [2.654, 5.816, 12.775], [1.521, 2.82, 8.553], [13.795, 5.061, 5.587], [7.751, 9.38, 11.01], [13.041, 13.712, 8.959], [1.543, 3.498, 1.629], [3.579, 7.423, 9.98], [12.619, 13.199, 12.568], [4.608, 5.856, 2.502]], "Si": [[2.379, 5.379, 2.7], [1.574, 1.651, 6.605], [3.469, 9.471, 8.992], [5.245, 1.807, 10.496], [7.349, 8.835, 13.162], [8.858, 4.805, 8.362], [2.181, 4.73, 4.973], [0.952, 4.47, 13.453]]}}, "run_times": ["melt and quench on a learned NEP in LAMMPS, and an anneal on PET-MAD-S 1.6, 6 runs (100 atoms): 733 to 1,246 s each on 4 vCPUs (AMD EPYC, Intel Xeon).", "r²SCAN+rVV10 relaxation in VASP, 6 runs (100 atoms): 449 to 1,359 s each on 16 vCPUs (AMD EPYC, Intel Xeon).", "r²SCAN response to a field in VASP, 3 runs (100 atoms): 1,723 to 2,166 s each on 16 vCPUs (AMD EPYC).", "r²SCAN+rVV10 force constants in VASP, 3 runs (100 atoms): 600 to 848 s each on 16 vCPUs (AMD EPYC, Intel Xeon).", "r²SCAN+rVV10 elastic constants in VASP, 6 runs (100 atoms): 704 to 3,212 s each on 16 vCPUs (AMD EPYC, Intel Xeon).", "HSE06 levels in VASP, 4 runs (100 atoms): 108 to 271 s each on 16 vCPUs (AMD EPYC, Intel Xeon).", "r²SCAN optical spectrum in VASP, 4 runs (100 atoms): 506 to 848 s each on 16 vCPUs (AMD EPYC).", "r²SCAN response to a field in VASP, with no result: 85 s on 16 vCPUs (AMD EPYC)."]}